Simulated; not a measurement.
{"formula": "CsCN7", "space_group": "P2_12_12_1", "property": "electric field gradients and quadrupole couplings", "method": {"name": "r²SCAN", "program": "dft", "known_error": "In our tests on 74 crystals, 83 quadrupole couplings of various elements lay typically 10% from the measured ones, and within 25% four times in five, though small ones can be far off."}, "notes": ["The gradients are for atoms at rest. Vzz is the tensor's principal value of largest size. A coupling is the size of eQVzz/h, for the isotope's tabulated quadrupole moment Q (Stone, IAEA, INDC(NDS)-0833, 2021). A site's number counts its element's sites in the structure's order.", "The remaining notes are on the crystal's structure and ground state.", "The gap in r²SCAN is typically 20 to 30% too narrow, by our tests."], "caution": "Some of these results are doubtful; see the notes after them.", "values": {"sites": {"Cs": {"Vzz_1e21_V_per_m2": 6.99, "asymmetry": 0.93, "isotope": "133Cs", "quadrupole_coupling_size_MHz": 0.58, "highest_NQR_line_MHz": 0.113}, "C": {"Vzz_1e21_V_per_m2": -1.26, "asymmetry": 0.75}, "N1": {"Vzz_1e21_V_per_m2": 1.67, "asymmetry": 0.48, "Vzz_axis": "at 56° to its shortest bond (to N)", "isotope": "14N", "quadrupole_coupling_size_MHz": 0.826, "highest_NQR_line_MHz": 0.719}, "N2": {"Vzz_1e21_V_per_m2": 4.81, "asymmetry": 0.23, "Vzz_axis": "at 86° to its shortest bond (to N)", "isotope": "14N", "quadrupole_coupling_size_MHz": 2.38, "highest_NQR_line_MHz": 1.92}, "N3": {"Vzz_1e21_V_per_m2": -7.47, "asymmetry": 0.67, "Vzz_axis": "at 41° to its shortest bond (to C)", "isotope": "14N", "quadrupole_coupling_size_MHz": 3.69, "highest_NQR_line_MHz": 3.39}, "N4": {"Vzz_1e21_V_per_m2": -7.57, "asymmetry": 0.61, "Vzz_axis": "at 41° to its shortest bond (to C)", "isotope": "14N", "quadrupole_coupling_size_MHz": 3.74, "highest_NQR_line_MHz": 3.37}, "N5": {"Vzz_1e21_V_per_m2": 10.3, "asymmetry": 0.26, "Vzz_axis": "at 16° to its shortest bond (to N)", "isotope": "14N", "quadrupole_coupling_size_MHz": 5.09, "highest_NQR_line_MHz": 4.14}, "N6": {"Vzz_1e21_V_per_m2": -8.56, "asymmetry": 0.6, "Vzz_axis": "at 53° to its shortest bond (to N)", "isotope": "14N", "quadrupole_coupling_size_MHz": 4.23, "highest_NQR_line_MHz": 3.81}, "N7": {"Vzz_1e21_V_per_m2": -8.68, "asymmetry": 0.56, "Vzz_axis": "at 52° to its shortest bond (to N)", "isotope": "14N", "quadrupole_coupling_size_MHz": 4.29, "highest_NQR_line_MHz": 3.81}}}, "structure": {"cell": {"a": 4.32, "b": 7.229, "c": 18.715}, "sites": [["Cs", "4a", 0.0808, 0.1415, 0.1723], ["C", "4a", 0.1746, 0.8425, 0.887], ["N", "4a", 0.0409, 0.0413, 0.4761], ["N", "4a", 0.0439, 0.4273, 0.9874], ["N", "4a", 0.0462, 0.0018, 0.8663], ["N", "4a", 0.0767, 0.6974, 0.8495], ["N", "4a", 0.1087, 0.1801, 0.4416], ["N", "4a", 0.1259, 0.2712, 0.6968], ["N", "4a", 0.1442, 0.4505, 0.6868]], "relaxed_in": "r²SCAN", "starting_structure": "a measured one from the Crystallography Open Database"}, "ground_state": {"method": "r²SCAN", "program": "dft", "energy_above_hull_meV_per_atom": 363, "magnetic_order": "none"}, "notes_on_the_results": {"notes": ["By Löwdin's projections, N5's p orbital along the axis of Vzz holds 0.99 electrons, and the two across it 1.43 each on average; N6's p orbital along the axis of Vzz holds 1.45 electrons, and the two across it 1.08 each on average; N7's p orbital along the axis of Vzz holds 1.45 electrons, and the two across it 1.08 each on average. These counts move charge from anions to cations, so they compare only between sites with like neighbours, and to about 0.03 electron. In our tests such counts followed large changes of a gradient, but not always those of about 10%.", "Where the asymmetry is near 1, Vzz's sign and axis say little."]}, "run_times": {"this_property": ["r²SCAN single point with electric field gradients (36 atoms, 80 k-points): 16 s on 16 vCPUs (AMD EPYC).", "r²SCAN single point (36 atoms, 80 k-points): 36 s on 16 vCPUs (AMD EPYC).", "Together these used 14 vCPU-minutes."]}}